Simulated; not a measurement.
{"formula": "TiCoBi", "space_group": "F-43m", "property": "elastic stiffness", "method": {"name": "r²SCAN, from the stresses under strains of about 1% with the atoms relaxed, at 0 K", "program": "dft", "known_error": "In our tests of r²SCAN on semiconductors and insulators without moments, the bulk modulus was typically 6% from the measured one (167 crystals), and the shear modulus 4%, mostly too high (57)."}, "notes": ["The constants are the independent ones, in Voigt's notation.", "The first three moduli are a polycrystal's, as Hill's means of Reuss's and Voigt's bounds, and they give the sound speeds and the Debye temperature. The hydrostatic bulk modulus is a single crystal's, in the limit of zero pressure. The minimum conductivity is Cahill's estimate of what vibrations alone would carry in the same solid fully disordered, at high temperature, and isn't the crystal's.", "An elastically stable crystal can still have unstable vibrations.", "The values leave out spin–orbit coupling.", "The remaining notes are on the crystal's structure and ground state.", "r²SCAN puts the magnetic metals Cr, Fe and Co too low in energy beside many of their compounds, so one that has been made can seem unstable, most of all where that element is among its competing phases."], "caution": "The crystal's structure or ground state is in some doubt; see the notes after the results.", "structure": {"cell": {"a": 5.987}, "sites": [["Ti", "4a", 0, 0, 0], ["Co", "4c", 0.25, 0.25, 0.25], ["Bi", "4b", 0.5, 0.5, 0.5]], "relaxed_in": "r²SCAN", "starting_structure": "a calculated one, made by putting other elements into a structure from the Materials Project or the Crystallography Open Database and relaxing it with the learned potential PET-OMat"}, "values": {"bulk_modulus_GPa": 136, "shear_modulus_GPa": 62.2, "young_modulus_GPa": 162, "poisson_ratio": 0.3, "elastically_stable": true, "elastic_constants_GPa": {"C11": 249, "C12": 79.1, "C44": 50.5}, "density_g_per_cm3": 9.77, "hydrostatic_bulk_modulus_GPa": 136, "bulk_modulus_bounds_GPa": [136, 136], "shear_modulus_bounds_GPa": [60.2, 64.2], "universal_anisotropy_index": 0.33, "bulk_over_shear_modulus": 2.18, "young_moduli_along_x_y_z_GPa": [211, 211, 211], "linear_compressibilities_along_x_y_z_per_TPa": [2.46, 2.46, 2.46], "longitudinal_sound_speed_km_per_s": 4.73, "transverse_sound_speed_km_per_s": 2.52, "mean_sound_speed_km_per_s": 2.82, "debye_temperature_K": 321, "minimum_lattice_thermal_conductivity_W_per_m_K": 0.8}, "ground_state": {"method": "r²SCAN", "program": "dft", "energy_above_hull_meV_per_atom": 1, "magnetic_order": "none"}, "notes_on_the_results": {"notes": ["The remaining notes are on the crystal's structure and ground state.", "Spin–orbit coupling narrows the gap in r²SCAN little, if at all. In our tests on such compounds of Pb, Bi or Po, that gap was typically 20 to 30% narrower than HSE06's, which may itself be too wide."]}, "run_times": {"this_property": ["r²SCAN relaxation in a fixed cell for the elastic constants, 2 runs (3 atoms, 7×7×7 k-mesh, 3 steps): 11 s each on 4 vCPUs (AMD EPYC)."]}}